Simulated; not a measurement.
{"formula": "Sr2ScVO6", "space_group": "Fm-3m", "property": "elastic stiffness", "method": {"name": "r²SCAN, from the stresses under strains of about 1% with the atoms relaxed, at 0 K", "program": "dft", "known_error": "In our tests of r²SCAN on semiconductors and insulators without moments, the bulk modulus was typically 6% from the measured one (167 crystals), and the shear modulus 4%, mostly too high (57)."}, "notes": ["The constants are the independent ones, in Voigt's notation.", "The first three moduli are a polycrystal's, as Hill's means of Reuss's and Voigt's bounds, and they give the sound speeds and the Debye temperature. The hydrostatic bulk modulus is a single crystal's, in the limit of zero pressure. The minimum conductivity is Cahill's estimate of what vibrations alone would carry in the same solid fully disordered, at high temperature, and isn't the crystal's.", "An elastically stable crystal can still have unstable vibrations.", "The remaining notes are on the crystal's structure and ground state.", "The gap in r²SCAN is typically 20 to 30% too narrow, by our tests."], "structure": {"cell": {"a": 7.877}, "sites": [["Sr", "8c", 0.25, 0.25, 0.25], ["Sc", "4a", 0, 0, 0], ["V", "4b", 0.5, 0.5, 0.5], ["O", "24e", 0.2624, 0, 0]], "relaxed_in": "r²SCAN", "starting_structure": "a calculated one from the Alexandria database"}, "values": {"bulk_modulus_GPa": 172, "shear_modulus_GPa": 102, "young_modulus_GPa": 256, "poisson_ratio": 0.25, "elastically_stable": true, "elastic_constants_GPa": {"C11": 319, "C12": 98.3, "C44": 96.9}, "density_g_per_cm3": 4.99, "hydrostatic_bulk_modulus_GPa": 172, "bulk_modulus_bounds_GPa": [172, 172], "shear_modulus_bounds_GPa": [102, 102], "universal_anisotropy_index": 0.02, "bulk_over_shear_modulus": 1.68, "young_moduli_along_x_y_z_GPa": [272, 272, 272], "linear_compressibilities_along_x_y_z_per_TPa": [1.94, 1.94, 1.94], "longitudinal_sound_speed_km_per_s": 7.85, "transverse_sound_speed_km_per_s": 4.52, "mean_sound_speed_km_per_s": 5.02, "debye_temperature_K": 649, "minimum_lattice_thermal_conductivity_W_per_m_K": 1.8}, "ground_state": {"method": "r²SCAN", "program": "dft", "energy_above_hull_meV_per_atom": 66, "magnetic_order": "none"}, "run_times": {"this_property": ["r²SCAN relaxation in a fixed cell for the elastic constants, 2 runs (10 atoms, 6×6×6 k-mesh, 4 steps): 8 to 9 s each on 16 vCPUs."]}}